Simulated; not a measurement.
{"material": "amorphous SiO₂/largely crystalline HfO₂ with an oxide layer of 75% W and 25% Sr", "family": "dipole layers between amorphous silica and largely crystalline hafnia", "design": {"dopant": "W", "codopant": "Sr", "share": 25}, "added_cations_1e14_per_cm2": {"Sr": 1.81, "W": 5.44}, "method": "Learned potentials made this structure. NEP89 quenched the two films, and PET-MAD relaxed them, and then, with every mass set to 25 u, melted the middle of the stack at 5000 K, held it at 3200 K for 4.5 ps, cooled it to 1400 K in 9 ps and then to 100 K, and relaxed it. r²SCAN at 500 eV (PAW, Γ point, dipole correction) then relaxed it for up to 12 steps, towards 0.12 eV/Å. Atoms tagged 0 stayed where the potentials put them, and those tagged 2 moved as one body. The undoped stacks' and crystalline oxides' values were calculated beforehand in the DFT code, with the same PAW files. A threshold shift is the vacuum step of a blank, which is the same stack with a layer of HfO₂, less this stack's.", "check_against_measurements": "This method missed its check: for six elements, differences between mean shifts were 0.32 V off, where 0.25 was allowed and predicting no change gives 0.44. That supports a large change's direction, and not its size. The other quantities are unchecked. Measured with Sr alone, in other stacks: the most negative of five caps of unknown dose (Kirsch et al., Applied Physics Letters, 2008), whose shifts were 0.25 to 0.6 V in size (Sivasubramani et al., VLSI Symposium 2007). No measured shift was compared for W.", "limits": "There is no silicon channel, gate metal or fixed charge, and the layer was put at the interface by hand. The potentials have no explicit long-range electrostatics. PET-MAD's energies favour large dipoles more than r²SCAN's do, so it probably exaggerates differences between layers. The slab's free faces can set its gap. The melt's height is fixed by an assumed volume for each oxide, which the added thickness mostly repeats.", "note": "This is one small glass. Its step scatters from glass to glass by 0.6 to 1.2 V, depending on the layer, so only the mean of many is a prediction. A state's shares are as the DFT code divides it among the atoms, and another division would give other shares.", "zero_of_the_shifts": "The blank only adds HfO₂ to HfO₂, which should shift nothing, yet its vacuum step lies 0.26 ± 0.05 V from that of the stack with no layer, for an unknown cause. So the zero of these shifts is unsure by about that much, and those from the blank were mostly more negative than the measured ones.", "threshold_shift_of_all_cells_V": {"mean": -0.501, "standard_error": 0.077, "cells": 128, "mean_from_the_stack_with_no_layer": -0.236}, "r2SCAN": {"vacuum_step_hafnia_less_silica_eV": -1.632, "slab_gap_eV": 2.618, "highest_filled_state_shares": {"O": 0.95, "Si": 0.04, "Hf": 0.0, "W": 0.0, "Sr": 0.01}, "lowest_empty_state_shares": {"O": 0.41, "Si": 0.0, "Hf": 0.04, "W": 0.56, "Sr": 0.0}, "threshold_shift_V": -0.371, "largest_force_left_eV_per_angstrom": 0.054, "dopants": {"Sr": {"effective_coordination_number": 4.43, "oxygen_bond_angstrom": 2.526, "share_of_its_oxygens_on_Si": 0.1, "share_of_its_oxygens_on_Hf": 0.6}, "W": {"effective_coordination_number": 4.52, "oxygen_bond_angstrom": 1.837, "share_of_its_oxygens_on_Si": 0.12, "share_of_its_oxygens_on_Hf": 0.52}}, "Si_O_Si_bridges": 46, "oxygens_on_one_Si": 4, "O_O_bonds": 0}, "structure_from_the_learned_potentials": {"cell_angstrom": [10.5, 10.5, 31.0], "elements": "O O Si O Si Si Si O O O O Si O O O O O O O Si O Si O Si O Si Si O O Si O Si O O O O O Si O O Si O Si Si O O Si O O O O Si Si O O O Si O Si O O O O O O O O Si O Si Si O Hf O O Hf O Hf O O Hf O Hf O O O O O Hf Hf O O Hf O O O O Hf O O Hf O O O O O O O Hf Hf O O O O Hf O Hf O Hf Hf O O Hf Hf Hf O O Hf O O Hf O Hf O O O O Hf O Hf O O O O O O W W O O W O O W W O O O O O O O W O O O Sr O O O Sr O", "tags": "0111000110110110100101010110110110111100010001011111101100011000100111012211111112222121122112112121121111221221212222211222112122222111221121211111111111111111111111111111", "positions_angstrom": [[1.367, 3.552, 9.216], [0.595, 4.644, 11.549], [6.876, 4.9, 9.7], [2.918, 2.964, 14.052], [2.68, 0.043, 7.421], [1.785, 3.06, 7.72], [7.221, 2.867, 6.105], [4.105, 0.779, 12.769], [8.739, 9.262, 11.182], [1.906, 1.447, 7.653], [6.154, 10.219, 11.49], [3.323, 7.577, 12.197], [5.672, 4.278, 8.808], [6.521, 3.45, 20.232], [6.957, 7.168, 12.883], [3.459, 10.0, 8.767], [2.85, 8.652, 13.293], [0.466, 3.497, 6.795], [2.461, 7.602, 8.747], [6.988, 3.252, 13.42], [6.526, 1.433, 5.704], [0.568, 6.203, 11.928], [8.234, 2.994, 7.457], [7.546, 10.232, 10.67], [9.153, 5.465, 6.727], [5.931, 6.034, 12.347], [7.022, 8.2, 14.14], [6.089, 9.77, 6.938], [7.999, 1.242, 10.767], [5.661, 0.356, 12.909], [8.081, 5.749, 9.045], [10.253, 8.772, 10.882], [10.155, 2.456, 10.771], [5.876, 3.805, 6.318], [8.779, 7.575, 17.767], [10.217, 7.135, 10.908], [6.125, 5.874, 10.761], [1.055, 3.26, 10.799], [10.291, 7.312, 8.04], [7.688, 7.738, 7.515], [4.943, 3.433, 7.628], [8.587, 8.143, 14.578], [8.811, 6.591, 7.848], [9.366, 3.856, 6.575], [3.839, 0.305, 6.273], [3.842, 8.364, 10.892], [5.399, 0.698, 6.67], [2.183, 2.385, 11.576], [7.725, 0.307, 18.432], [9.559, 5.044, 17.94], [4.471, 6.589, 12.768], [1.489, 9.55, 13.428], [8.618, 2.65, 11.144], [5.242, 8.067, 8.728], [7.671, 3.718, 10.424], [1.716, 0.622, 13.599], [3.756, 8.474, 9.299], [8.5, 3.417, 5.185], [6.584, 8.789, 8.105], [6.322, 1.796, 13.325], [2.111, 6.616, 11.816], [1.533, 9.385, 7.124], [3.312, 3.668, 7.418], [7.314, 9.8, 9.154], [6.278, 9.65, 13.897], [0.505, 9.265, 9.517], [5.182, 1.82, 7.86], [10.125, 7.581, 14.626], [8.448, 3.086, 12.718], [2.771, 1.768, 13.041], [1.046, 8.33, 8.303], [0.669, 9.335, 12.058], [8.432, 9.623, 24.28], [4.934, 0.558, 25.808], [7.388, 3.589, 14.99], [10.41, 8.428, 21.506], [8.936, 6.961, 21.891], [10.182, 2.636, 21.705], [8.53, 9.392, 21.961], [6.753, 8.757, 19.824], [8.436, 0.288, 20.422], [10.179, 5.49, 23.999], [1.427, 4.371, 24.284], [3.182, 0.235, 23.996], [3.18, 5.482, 23.99], [10.445, 6.96, 19.808], [10.182, 0.24, 23.988], [4.754, 0.737, 18.518], [10.218, 3.051, 18.393], [6.681, 6.958, 25.381], [1.429, 0.557, 25.809], [2.214, 0.371, 19.636], [3.273, 6.712, 18.704], [1.427, 2.999, 25.759], [0.109, 4.025, 20.108], [8.61, 0.912, 15.265], [4.926, 3.0, 25.762], [10.328, 5.545, 21.436], [3.179, 2.956, 23.802], [4.916, 4.039, 22.186], [3.034, 3.328, 21.593], [8.428, 5.81, 25.815], [8.366, 1.621, 21.97], [6.443, 0.614, 20.549], [1.638, 1.798, 21.75], [7.14, 6.185, 20.158], [10.18, 8.213, 23.802], [6.68, 8.212, 23.798], [6.314, 2.259, 21.723], [10.181, 6.96, 25.387], [4.931, 5.809, 25.804], [3.534, 2.934, 19.647], [10.182, 2.964, 23.801], [6.28, 9.469, 16.912], [3.181, 6.955, 25.377], [3.181, 8.208, 23.794], [10.182, 1.707, 25.382], [6.682, 0.239, 23.991], [6.682, 1.705, 25.386], [3.025, 0.142, 21.472], [5.275, 6.761, 21.829], [8.432, 0.557, 25.808], [1.43, 9.622, 24.28], [3.181, 1.705, 25.387], [7.073, 7.658, 21.517], [3.316, 5.561, 20.613], [8.43, 8.252, 25.754], [3.289, 7.368, 21.838], [4.93, 8.25, 25.752], [8.433, 2.999, 25.756], [4.93, 4.367, 24.284], [6.682, 5.486, 23.992], [8.431, 4.374, 24.286], [1.232, 6.914, 22.066], [1.459, 9.567, 22.204], [8.912, 4.251, 22.137], [1.433, 8.25, 25.753], [4.932, 9.621, 24.28], [4.431, 9.324, 22.067], [5.475, 5.144, 20.454], [1.433, 5.809, 25.81], [0.588, 8.886, 14.603], [6.676, 2.96, 23.805], [1.295, 4.258, 22.241], [2.395, 0.464, 17.255], [10.324, 3.193, 15.888], [3.283, 1.982, 18.087], [8.677, 2.521, 15.823], [6.132, 7.468, 15.339], [0.941, 8.542, 17.748], [10.314, 6.718, 17.91], [4.321, 1.627, 21.793], [4.943, 5.612, 18.568], [4.707, 8.284, 16.339], [1.016, 10.226, 18.339], [3.832, 9.5, 15.557], [1.64, 2.894, 17.872], [1.63, 5.908, 17.949], [10.482, 6.713, 15.951], [8.262, 2.729, 17.553], [4.103, 2.886, 16.879], [6.137, 4.54, 12.973], [6.142, 10.034, 18.631], [2.837, 8.133, 20.113], [4.534, 8.454, 18.213], [10.482, 6.515, 13.422], [7.16, 5.735, 17.625], [10.285, 9.711, 19.879], [10.353, 0.848, 17.649], [3.646, 6.819, 16.456], [2.194, 4.374, 15.729], [9.705, 1.782, 19.888]]}, "structure_after_r2SCAN": {"cell_angstrom": [10.5, 10.5, 31.0], "elements": "O O Si O Si Si Si O O O O Si O O O O O O O Si O Si O Si O Si Si O O Si O Si O O O O O Si O O Si O Si Si O O Si O O O O Si Si O O O Si O Si O O O O O O O O Si O Si Si O Hf O O Hf O Hf O O Hf O Hf O O O O O Hf Hf O O Hf O O O O Hf O O Hf O O O O O O O Hf Hf O O O O Hf O Hf O Hf Hf O O Hf Hf Hf O O Hf O O Hf O Hf O O O O Hf O Hf O O O O O O W W O O W O O W W O O O O O O O W O O O Sr O O O Sr O", "tags": "0111000110110110100101010110110110111100010001011111101100011000100111012211111112222121122112112121121111221221212222211222112122222111221121211111111111111111111111111111", "positions_angstrom": [[1.367, 3.552, 9.216], [0.634, 4.614, 11.581], [6.906, 4.859, 9.703], [3.029, 2.934, 14.066], [2.68, 0.043, 7.421], [1.785, 3.06, 7.72], [7.221, 2.867, 6.105], [4.201, 0.765, 12.789], [8.789, 9.218, 11.177], [1.906, 1.447, 7.653], [6.224, 10.156, 11.533], [3.397, 7.544, 12.223], [5.672, 4.278, 8.808], [6.62, 3.427, 20.41], [7.057, 7.08, 12.991], [3.459, 10.0, 8.767], [2.946, 8.645, 13.304], [0.466, 3.497, 6.795], [2.461, 7.602, 8.747], [7.088, 3.192, 13.474], [6.526, 1.433, 5.704], [0.63, 6.168, 11.994], [8.234, 2.994, 7.457], [7.592, 10.188, 10.677], [9.153, 5.465, 6.727], [6.02, 5.971, 12.422], [7.115, 8.153, 14.218], [6.089, 9.77, 6.938], [8.047, 1.196, 10.784], [5.747, 0.306, 12.952], [8.081, 5.749, 9.045], [10.314, 8.751, 10.908], [10.207, 2.418, 10.776], [5.876, 3.805, 6.318], [8.895, 7.518, 17.926], [10.313, 7.114, 10.954], [6.207, 5.786, 10.838], [1.098, 3.238, 10.812], [10.291, 7.312, 8.04], [7.688, 7.738, 7.515], [4.943, 3.433, 7.628], [8.682, 8.118, 14.65], [8.811, 6.591, 7.848], [9.366, 3.856, 6.575], [3.839, 0.305, 6.273], [3.847, 8.324, 10.888], [5.399, 0.698, 6.67], [2.24, 2.376, 11.592], [7.847, 0.226, 18.596], [9.714, 4.998, 18.056], [4.568, 6.583, 12.788], [1.577, 9.529, 13.44], [8.664, 2.612, 11.122], [5.242, 8.067, 8.728], [7.728, 3.655, 10.354], [1.805, 0.603, 13.606], [3.756, 8.474, 9.299], [8.5, 3.417, 5.185], [6.584, 8.789, 8.105], [6.434, 1.728, 13.389], [2.183, 6.554, 11.922], [1.533, 9.385, 7.124], [3.312, 3.668, 7.418], [7.314, 9.8, 9.154], [6.366, 9.596, 13.939], [0.505, 9.265, 9.517], [5.182, 1.82, 7.86], [10.221, 7.558, 14.701], [8.5, 3.07, 12.685], [2.858, 1.748, 13.048], [1.046, 8.33, 8.303], [0.745, 9.315, 12.072], [8.534, 9.578, 24.458], [5.036, 0.513, 25.985], [7.557, 3.498, 15.03], [10.521, 8.386, 21.681], [9.048, 6.924, 22.054], [10.287, 2.592, 21.88], [8.624, 9.349, 22.125], [6.801, 8.72, 19.997], [8.534, 0.251, 20.598], [10.281, 5.445, 24.177], [1.529, 4.326, 24.462], [3.284, 0.19, 24.174], [3.282, 5.437, 24.167], [10.555, 6.911, 19.941], [10.284, 0.195, 24.166], [4.861, 0.72, 18.712], [10.309, 2.989, 18.551], [6.783, 6.913, 25.559], [1.531, 0.511, 25.986], [2.315, 0.374, 19.81], [3.392, 6.721, 18.848], [1.529, 2.954, 25.936], [0.202, 3.971, 20.26], [8.785, 0.849, 15.359], [5.028, 2.955, 25.94], [10.428, 5.503, 21.572], [3.281, 2.911, 23.98], [5.017, 4.009, 22.364], [3.134, 3.302, 21.768], [8.53, 5.765, 25.992], [8.472, 1.574, 22.143], [6.553, 0.595, 20.708], [1.749, 1.768, 21.931], [7.246, 6.151, 20.341], [10.282, 8.168, 23.979], [6.782, 8.166, 23.976], [6.415, 2.228, 21.891], [10.283, 6.915, 25.564], [5.033, 5.764, 25.981], [3.614, 2.917, 19.816], [10.284, 2.919, 23.978], [6.341, 9.488, 17.046], [3.284, 6.91, 25.555], [3.283, 8.163, 23.971], [10.284, 1.662, 25.56], [6.784, 0.194, 24.168], [6.784, 1.66, 25.564], [3.133, 0.106, 21.649], [5.378, 6.732, 22.012], [8.534, 0.512, 25.986], [1.533, 9.577, 24.458], [3.283, 1.66, 25.564], [7.176, 7.622, 21.696], [3.416, 5.543, 20.794], [8.532, 8.207, 25.932], [3.383, 7.331, 22.01], [5.032, 8.205, 25.929], [8.535, 2.954, 25.934], [5.032, 4.322, 24.461], [6.784, 5.441, 24.17], [8.533, 4.329, 24.464], [1.326, 6.876, 22.222], [1.571, 9.519, 22.381], [9.027, 4.208, 22.309], [1.535, 8.205, 25.93], [5.034, 9.576, 24.458], [4.542, 9.299, 22.261], [5.571, 5.121, 20.636], [1.535, 5.764, 25.988], [0.693, 8.854, 14.622], [6.778, 2.915, 23.983], [1.387, 4.223, 22.408], [2.511, 0.417, 17.441], [10.471, 3.135, 15.948], [3.375, 1.94, 18.268], [8.831, 2.458, 15.914], [6.236, 7.474, 15.452], [1.068, 8.498, 17.916], [10.45, 6.684, 18.026], [4.424, 1.602, 21.955], [5.05, 5.607, 18.747], [4.814, 8.289, 16.452], [1.122, 10.18, 18.526], [3.918, 9.462, 15.622], [1.73, 2.838, 18.023], [1.764, 5.889, 18.076], [10.58, 6.732, 16.059], [8.398, 2.674, 17.65], [4.196, 2.833, 17.045], [6.203, 4.486, 13.086], [6.241, 10.001, 18.791], [2.958, 8.127, 20.293], [4.595, 8.465, 18.34], [10.538, 6.48, 13.491], [7.294, 5.695, 17.849], [10.409, 9.68, 20.058], [10.471, 0.793, 17.811], [3.772, 6.817, 16.6], [2.338, 4.262, 15.838], [9.81, 1.732, 20.056]]}, "run_times": ["melt and quench of 2 cells with the learned potential PET-MAD, 64 runs (172 atoms): 2,326 to 5,954 s each on 4 vCPUs (AMD EPYC, Intel Xeon).", "r²SCAN relaxation, 128 runs (172 atoms): 147 to 1,812 s each on 16 vCPUs (AMD EPYC, Intel Xeon).", "HSE06 single point, 4 runs (172 atoms): 486 to 867 s each on 16 vCPUs (AMD EPYC, Intel Xeon)."]}